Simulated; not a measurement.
{"formula": "NaN3", "space_group": "C2/m", "property": "phonon spectrum", "method": {"name": "harmonic phonons by finite displacements in r²SCAN", "program": "The DFT code for the forces and phonopy 4.13 for the interpolation, with our own scripts for the force constants and sums", "known_error": "In our tests of r²SCAN on insulators without moments, the highest optical frequency at Γ, without any longitudinal shift, was typically 1.3% from the measured one (91 crystals) and the entropy at 298 K 1.2% (62), with nine in ten within about 6 and 4%, but one soft polar mode was 30% too low."}, "notes": ["The force constants are from frozen waves at 24 distinct wavevectors, on a superlattice that is at least 14 Å across.", "The LO–TO splitting is from Born charges and ε∞ found by perturbation theory with r²SCAN.", "The optical frequencies at Γ are without the shift of the longitudinal modes.", "The sums over the modes are given whether or not the crystal survives to each temperature, and leave out anharmonicity and thermal expansion.", "An instability between the calculated wavevectors could be missed, as could a weak one to a uniform strain.", "The Debye temperature is that of a Debye spectrum with the same mean frequency, and can lie far from the usual one, which rests on the sound waves.", "The dispersion's lines are in the reciprocal axes of the conventional cell, and run from Γ up to the wave that doubles the primitive cell. A point with * is interpolated, which is least sure for the lowest branches, and can make a real mode imaginary. At ζ = 0 the longitudinal modes have their shift for that direction.", "Wavevectors q are in the reciprocal axes of the conventional cell.", "The remaining notes are on the crystal's structure and ground state.", "r²SCAN makes azides too stable beside N₂. So an azide can seem stable though the real one would release energy by giving off N₂.", "The gap in r²SCAN is typically 20 to 30% too narrow, by our tests."], "caution": "Some of these results are doubtful; see the notes after them.", "values": {"has_imaginary_modes": null, "highest_frequency_cm-1": 2272, "optical_frequencies_at_gamma_cm-1": [128, 166, 189, 190, 223, 655, 656, 1396, 2189], "highest_longitudinal_frequency_at_gamma_cm-1": 2270, "frequencies_at_zone_boundary_cm-1": {"q = (0, 0, 1/2)": [25, 57, 122, 127, 192, 193, 203, 255, 655, 656, 1395, 2268], "q = (1/2, 1/2, 1/2)": [84, 98, 155, 156, 195, 207, 224, 225, 657, 665, 1394, 2145], "q = (1, 0, 0)": [89, 92, 139, 169, 196, 201, 230, 237, 658, 663, 1394, 2145], "q = (1, 0, 1/2)": [102, 127, 149, 154, 184, 198, 220, 237, 658, 663, 1395, 2144], "q = (1/2, 1/2, 0)": [113, 124, 135, 164, 189, 204, 218, 244, 657, 665, 1394, 2128]}, "dispersion_cm-1": {"(ζ, 0, 0)": {"ζ = 0": [0, 0, 0, 128, 166, 189, 199, 282, 656, 659, 1396, 2222], "ζ = 1/4*": [32, 41, 87, 130, 170, 190, 204, 273, 656, 660, 1395, 2212], "ζ = 1/2": [63, 67, 135, 156, 178, 192, 206, 251, 657, 661, 1395, 2186], "ζ = 3/4*": [83, 84, 138, 174, 194, 200, 207, 241, 658, 663, 1395, 2157], "ζ = 1": [89, 92, 139, 169, 196, 201, 230, 237, 658, 663, 1394, 2145]}, "(0, ζ, 0)": {"ζ = 0": [0, 0, 0, 128, 166, 190, 223, 260, 655, 661, 1396, 2189], "ζ = 1/4*": [47, 62, 94, 163, 171, 192, 219, 253, 656, 663, 1395, 2162], "ζ = 1/2": [102, 120, 157, 158, 187, 212, 220, 226, 658, 664, 1394, 2126], "ζ = 3/4*": [106, 140, 156, 163, 197, 201, 223, 227, 661, 662, 1393, 2131], "ζ = 1": [89, 92, 139, 169, 196, 201, 230, 237, 658, 663, 1394, 2145]}, "(0, 0, ζ)": {"ζ = 0": [0, 0, 0, 128, 166, 189, 194, 308, 655, 656, 1396, 2268], "ζ = 1/8*": [10, 19, 58, 127, 160, 189, 198, 303, 655, 656, 1396, 2269], "ζ = 1/4": [17, 37, 113, 125, 150, 191, 203, 289, 655, 656, 1396, 2269], "ζ = 3/8*": [22, 51, 123, 132, 166, 193, 206, 269, 655, 656, 1395, 2269], "ζ = 1/2": [25, 57, 122, 127, 192, 193, 203, 255, 655, 656, 1395, 2268]}}, "density_of_states": {"bin_width_cm-1": 200, "percent_of_modes": [45, 21, 0, 17, 0, 0, 8, 0, 0, 0, 7, 1]}, "mean_frequency_cm-1": 517, "mean_frequency_by_element_cm-1": {"Na": 178, "N": 629}, "debye_temperature_of_the_mean_frequency_K": 991, "widest_gap_cm-1": 728, "branch_groups": [{"branches": 8, "range_cm-1": [0, 308], "kinetic_energy_percent": {"N": 63, "Na": 37}}, {"branches": 2, "range_cm-1": [655, 665], "kinetic_energy_percent": {"N": 100}}, {"branches": 1, "range_cm-1": [1393, 1396], "kinetic_energy_percent": {"N": 100}}, {"branches": 1, "range_cm-1": [2124, 2272], "kinetic_energy_percent": {"N": 100}}], "zero_point_energy_meV_per_atom": 96.1, "vibrational_free_energy_meV_per_atom": {"50 K": 96, "100 K": 94, "200 K": 81, "298 K": 61, "600 K": -33, "1000 K": -209}, "vibrational_entropy_J_per_K_mol_atoms": {"50 K": 1.9, "100 K": 7.0, "200 K": 16.1, "298 K": 22.8, "600 K": 36.4, "1000 K": 47.6}, "isochoric_heat_capacity_J_per_K_mol_atoms": {"50 K": 4.3, "100 K": 10.6, "200 K": 15.5, "298 K": 17.7, "600 K": 21.0, "1000 K": 22.9}, "isochoric_specific_heat_at_298_K_J_per_g_K": 1.09, "mean_on_site_force_constant_N_per_m": {"Na": 48, "N": 701}, "rms_displacement_along_one_axis_at_298_K_Å": null, "rms_displacement_along_one_axis_at_0_K_Å": null, "rms_displacement_by_axis_at_298_K_Å": null}, "measured": ["Measured on NaN3 (R-3m): heat capacity 76.6 J/(mol K) (298.15 K, evaluated compilation).", "Measured on NaN3 (R-3m): heat capacity 19.1 cal/(mol K) (273 to 373 K, mean over the temperature range).", "Measured on NaN3 (R-3m): standard entropy 96.86 J/(mol K) (298 K).", "Measured on NaN3 (R-3m): standard entropy 96.9 J/(mol K) (298.15 K).", "Measured on NaN3 (R-3m): standard entropy 96.9 J/(mol K), or 24.2 J/(K·mol of atoms) (298.15 K)."], "structure": {"cell": {"a": 6.126, "b": 3.651, "c": 5.2, "beta": 105.74}, "sites": [["Na", "2a", 0, 0, 0], ["N", "2d", 0, 0.5, 0.5], ["N", "4i", 0.3941, 0, 0.2753]], "relaxed_in": "r²SCAN", "starting_structure": "a calculated one from the Materials Project"}, "ground_state": {"method": "r²SCAN", "program": "dft", "energy_above_hull_meV_per_atom": 0, "magnetic_order": "none"}, "notes_on_the_results": {"notes": ["The zone's boundary is listed only where a wave doubles the cell. The softest mode there has 61% of its kinetic energy on N and 39% on Na, and moves the atoms mostly along b. N moves furthest.", "A mode at Γ or on the zone's boundary is too soft, beside the calculation's noise, to be sure of its frequency or that it's real, so the displacements are unsettled and may be far off, and the sums at 50 to 200 K are less sure than the rest."]}, "run_times": {"this_property": ["r²SCAN single point, 133 runs: from 6 s (4 atoms, 256 k-points) to 26 s (16 atoms, 64 k-points) on 4 vCPUs (Intel Xeon), summing to 41 min.", "r²SCAN DFPT permittivity and Born charges with their ground state (4 atoms, 192 k-points, further k-points of its own for the field's response): 9 s on 4 vCPUs (Intel Xeon).", "phonopy, phonon spectrum and thermal properties from given force constants (4 atoms): 3 s on 4 vCPUs (AMD EPYC).", "phonopy, phonon density of states from given force constants (4 atoms): 2 s on 4 vCPUs (AMD EPYC).", "phonopy, phonon dispersion from given force constants (4 atoms): 2 s on 4 vCPUs (AMD EPYC).", "Together these used 2.8 vCPU-hours."]}}